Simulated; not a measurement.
{"step": "CH2OH* → CH2* + OH*", "face": "Cu(111)", "about": "Part of a network of reactions for the thermal atomic layer deposition of Cu on itself. The slab was cut from the crystal at rev-vdW-DF2's lattice (a = 3.608 Å), and is 6.2 Å thick, with its lowest 50% of atoms held. In rev-vdW-DF2's tests of this slab with Cl, CO and an adatom, a finer k-mesh than the energies' moved an energy of adsorption by up to 0.02 eV (1.4%), a wider cell (where the site was the same) by 0.03 eV (2.2%), and more held layers by 0.04 eV (3.0%), where the percentages are of those energies' mean size.", "method": "Plane-wave PAW DFT in our DFT code. rev-vdW-DF2 made the structures and vibrations, from starts that learned potentials proposed, and r²SCAN+rVV10, optB88-vdW and RPBE are single points on those structures. optB88-vdW is close kin to rev-vdW-DF2, so their agreement shows little, and RPBE has no dispersion, so it binds large fragments too weakly. A star marks what is adsorbed. Each fragment is alone in its cell on a clean face, where a film that grows is crowded and rough. Energies are electronic, with no zero-point energy unless they say so. The slab is Cu64, with its lowest 32 atoms held, in a cell of 0.90 nm² by 22.5 Å, with a dipole correction. Its k-mesh is 2×2 shifted for structures and 4×4 shifted for energies, which are extrapolated from a Gaussian smearing of 0.2 eV. Each energy had a search for lower electronic states. rev-vdW-DF2's also tested for a magnet, and the other methods have spin only where it found one. Wavenumbers are with the slab held still, so by the reduced mass the stretch of a bond to one of its atoms is too low, by up to about half where that atom is much the lighter. Reactants and products are each at their lowest found, and apart, from runs that aren't among those timed here. Atoms count as bonded within 1.22 times the sum of their covalent radii plus 0.1 Å, and hollows of different stacking aren't told apart.", "search": "The learned potential PET-MAD began 18 scans and 40 guesses with the bonds half made, and refined the lowest, which it also tried at 24 other places. Another learned potential climbed from 32 copies of the lowest tops. DFT tried 3 of the lowest paths, and a lower one may exist. Moves between sites and conformers are taken to be faster than the step. One calculator jumped between all these structures, which is the likely cause of any warning on its trajectory's energy.", "known_errors": ["Against 15 barriers of small molecules on Ru, Rh, Ir and NiAl, derived from measurements (three are those of functionals that match molecular beams, one of them RPBE), the mean absolute error was 0.41 eV (46% of the mean size) in rev-vdW-DF2, 0.50 (55%) in r²SCAN+rVV10, 0.35 (39%) in optB88-vdW and 0.16 (18%) in RPBE. On average rev-vdW-DF2 put the 7 from the gas 0.56 eV (77%) too low, the 5 splittings on the surface 0.29 eV (31%) too low and the 3 recombinations 0.28 eV (22%) too high. In rev-vdW-DF2, 29 differences between them of over 0.2 eV (0.87 on average) were 58% off, and 86% had the right sign. So rev-vdW-DF2 missed our pass mark (0.2 eV and 25%, with differences under 50% off and 85% right in sign). RPBE met it. Trends between faces are barely tested. No measured case had a halogen, a precursor or a large ligand, or was on Mo or a silicide.", "A random 162 steps were searched again on PET-MAD alone, about three times as hard and from another seed. In rev-vdW-DF2 its top was over 0.1 eV lower (about 14% of a typical barrier) in 24, and that much higher in 11. Only 10 of the lower ones were converged saddles that lead to the products, and those were at most 0.5 eV lower.", "As a test of the program alone, VASP made r²SCAN+rVV10 single points on the same structures for 1099 steps of smaller fragments without spin. Its barriers differed from our DFT code's by a mean 0.004 eV (0.6% of their mean size), and by at most 0.03."], "outcome": "The top is a saddle that was converged on DFT's forces, with a negative curvature along its mode. DFT relaxations from its two sides gave the structures before and after it. Those could stop at 0.05 eV/Å, so either may be a shelf and no true minimum.", "top_above_the_reactants_eV": {"rev-vdW-DF2": 0.97, "r²SCAN+rVV10": 0.95, "optB88-vdW": 0.96, "RPBE": 1.08, "range": "0.13 eV, 13% of their mean size (0.02 eV without RPBE)"}, "reaction_energy_eV": {"rev-vdW-DF2": -0.14, "r²SCAN+rVV10": -0.41, "optB88-vdW": -0.13, "RPBE": 0.07, "range": "0.48 eV, 256% of their mean size (0.28 eV without RPBE)", "signs": "differ, but only by RPBE's"}, "rates": {"about": "By transition-state theory, at kT/h over the highest in free energy of the top and the two sides, with no tunnelling, diffusion or count of equivalent paths. Where two fragments meet, a constant is per site, and is to be multiplied by both coverages. The adsorbate's atoms vibrate harmonically on a rigid slab, with imaginary modes and those under 50 cm⁻¹ raised to that, which understates the entropy of what is loosely bound.", "°C": [200, 300, 400], "forward": {"rev-vdW-DF2_zero_point_change_to_the_top_eV": -0.12, "rev-vdW-DF2_prefactor_over_the_top_at_300_°C_per_s": "9.3e+12", "log10_rate_constant_per_s": {"rev-vdW-DF2": [3.8, 5.5, 6.6], "r²SCAN+rVV10": [4.0, 5.6, 6.8], "optB88-vdW": [3.9, 5.6, 6.7], "RPBE": [2.7, 4.6, 5.9], "range": [1.3, 1.0, 0.9], "range_without_RPBE": [0.2, 0.1, 0.2]}}, "backward": {"rev-vdW-DF2_zero_point_change_to_the_top_eV": 0.01, "rev-vdW-DF2_prefactor_over_the_top_at_300_°C_per_s": "1.7e+13", "log10_rate_constant_per_s": {"rev-vdW-DF2": [1.3, 3.4, 4.9], "r²SCAN+rVV10": [-1.4, 1.2, 3.0], "optB88-vdW": [1.5, 3.6, 5.0], "RPBE": [2.5, 4.4, 5.7], "range": [3.9, 3.2, 2.7], "range_without_RPBE": [2.9, 2.4, 2.0]}}}, "in_rev-vdW-DF2": {"apart": {"CH2OH*": "C to 2 Cu; O to 1 Cu", "CH2*": "C to 3 Cu", "OH*": "O to 3 Cu"}, "along_the_path": {"before": {"eV_against_the_top_on_the_structures_mesh": -0.99, "parting_C1–O4_Å": 1.46, "bonded": "C to 2 Cu; O to 1 Cu"}, "top": {"eV_against_the_top_on_the_structures_mesh": 0.0, "parting_C1–O4_Å": 2.02, "bonded": "C to 3 Cu; O to 2 Cu"}, "after": {"eV_against_the_top_on_the_structures_mesh": -0.8, "parting_C1–O4_Å": 3.02, "bonded": "C to 3 Cu; O to 3 Cu"}}, "at_the_top": {"bonds_to_the_slab_Å": {"C1–Cu(s)": [2.07, 2.12, 2.17], "O4–Cu(s)": [2.08, 2.19]}, "own_bonds_Å": {"C1–H2": 1.1, "C1–H3": 1.1, "O4–H5": 0.98}, "bader_charge_e": -0.62, "bader_charges_e": {"C1": -0.3, "H2": 0.07, "H3": 0.07, "O4": -0.99, "H5": 0.53}, "work_function_eV": {"clean": 5.02, "with_it": 4.53}, "d_band_centre_of_the_bonded_atoms_when_clean_eV": -2.44, "largest_move_of_a_slab_atom_Å": 0.11, "wavenumbers_cm-1": "373i 103 118 137 270 357 413 456 664 764 891 1320 2918 3007 3555", "structure_Å": "C1 0.00 0.00 1.58; H2 -0.63 0.43 2.36; H3 0.93 -0.34 2.07; O4 -0.61 -1.92 1.78; H5 -1.41 -2.05 2.33; Cu(s) -0.03 1.44 0.10; Cu(s) 1.28 -0.70 -0.04; Cu(s) -1.32 -0.72 0.08; Cu(s) -0.06 -3.01 0.09"}}, "run_times": ["a search for a fragment's poses with the learned potential PET-MAD (69 atoms): 144 s on 16 vCPUs (AMD EPYC).", "a search for a step's saddles with the learned potential PET-MAD (69 atoms): 1,310 s on 16 vCPUs (Intel Xeon).", "rev-vdW-DF2 search for a saddle and its ends in our DFT code, with the learned potential PET-MAD choosing the steps (69 atoms): 861 s on 16 vCPUs (Intel Xeon).", "rev-vdW-DF2 relaxation of a slab in our DFT code (64 atoms): 33 s on 16 vCPUs (AMD EPYC).", "rev-vdW-DF2 single point on a slab in our DFT code, with a search for lower electronic states, 3 runs (64 to 69 atoms): 61 to 385 s each on 16 vCPUs (AMD EPYC, Intel Xeon).", "r²SCAN+rVV10 single point on a slab in our DFT code, with a search for lower electronic states, 2 runs (64 to 69 atoms): 156 to 358 s each on 16 vCPUs (AMD EPYC).", "optB88-vdW single point on a slab in our DFT code, with a search for lower electronic states, 2 runs (64 to 69 atoms): 51 to 91 s each on 16 vCPUs (AMD EPYC, Intel Xeon).", "RPBE single point on a slab in our DFT code, with a search for lower electronic states, 2 runs (64 to 69 atoms): 42 to 152 s each on 16 vCPUs (AMD EPYC, Intel Xeon).", "searches for saddles and their ends with a learned potential, and not DFT (69 atoms): 17 s on one shared H100.", "rev-vdW-DF2 force constants of an adsorbate by finite differences in our DFT code (69 atoms): 1,405 s on 16 vCPUs (Intel Xeon)."]}